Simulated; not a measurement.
{"material": "amorphous SiO₂/largely crystalline HfO₂ with an oxide layer of 75% Rb and 25% Ti", "family": "dipole layers between amorphous silica and largely crystalline hafnia", "design": {"dopant": "Ti", "codopant": "Rb", "share": 75}, "added_cations_1e14_per_cm2": {"Rb": 5.44, "Ti": 1.81}, "method": "Learned potentials made this structure. NEP89 quenched the two films, and PET-MAD relaxed them, and then, with every mass set to 25 u, melted the middle of the stack at 5000 K, held it at 3200 K for 4.5 ps, cooled it to 1400 K in 9 ps and then to 100 K, and relaxed it. r²SCAN at 500 eV (PAW, Γ point, dipole correction) then relaxed it for up to 12 steps, towards 0.12 eV/Å. Atoms tagged 0 stayed where the potentials put them, and those tagged 2 moved as one body. The undoped stacks' and crystalline oxides' values were calculated beforehand in the DFT code, with the same PAW files. A threshold shift is the vacuum step of a blank, which is the same stack with a layer of HfO₂, less this stack's.", "check_against_measurements": "This method missed its check: for six elements, differences between mean shifts were 0.32 V off, where 0.25 was allowed and predicting no change gives 0.44. That supports a large change's direction, and not its size. The other quantities are unchecked. No measured shift was compared for Rb. Measured with Ti alone, in other stacks: about +0.25 V for 1 nm of its oxide (Maeng et al., Applied Physics Letters 96, 082905, 2010).", "limits": "There is no silicon channel, gate metal or fixed charge, and the layer was put at the interface by hand. The potentials have no explicit long-range electrostatics. PET-MAD's energies favour large dipoles more than r²SCAN's do, so it probably exaggerates differences between layers. The slab's free faces can set its gap. The melt's height is fixed by an assumed volume for each oxide, which the added thickness mostly repeats.", "note": "This is one small glass. Its step scatters from glass to glass by 0.6 to 1.2 V, depending on the layer, so only the mean of many is a prediction. A state's shares are as the DFT code divides it among the atoms, and another division would give other shares.", "zero_of_the_shifts": "The blank only adds HfO₂ to HfO₂, which should shift nothing, yet its vacuum step lies 0.26 ± 0.05 V from that of the stack with no layer, for an unknown cause. So the zero of these shifts is unsure by about that much, and those from the blank were mostly more negative than the measured ones.", "threshold_shift_of_all_cells_V": {"mean": -1.564, "standard_error": 0.106, "cells": 126, "mean_from_the_stack_with_no_layer": -1.302}, "r2SCAN": {"vacuum_step_hafnia_less_silica_eV": -0.517, "slab_gap_eV": 3.72, "highest_filled_state_shares": {"Si": 0.01, "O": 0.95, "Hf": 0.04, "Rb": 0.01, "Ti": 0.0}, "lowest_empty_state_shares": {"Si": 0.01, "O": 0.2, "Hf": 0.03, "Rb": 0.01, "Ti": 0.75}, "threshold_shift_V": -1.023, "largest_force_left_eV_per_angstrom": 1.341, "dopants": {"Rb": {"effective_coordination_number": 5.18, "oxygen_bond_angstrom": 2.873, "share_of_its_oxygens_on_Si": 0.62, "share_of_its_oxygens_on_Hf": 0.38}, "Ti": {"effective_coordination_number": 4.28, "oxygen_bond_angstrom": 1.888, "share_of_its_oxygens_on_Si": 0.44, "share_of_its_oxygens_on_Hf": 0.56}}, "Si_O_Si_bridges": 45, "oxygens_on_one_Si": 7, "O_O_bonds": 0}, "structure_from_the_learned_potentials": {"cell_angstrom": [10.5, 10.5, 30.0], "elements": "Si O Si O O O O Si Si Si O Si Si O O O O O Si O O O Si Si O O Si O O Si Si O Si O O O O O Si O O Si O O O O O Si Si O O O O Si Si O O O O O O Si Si O O O O Si O Si O O O Hf Hf O Hf Hf O Hf Hf O O O O O O O O O Hf Hf Hf O O O O O O O Hf Hf Hf Hf O O O O Hf O O O Hf O O Hf O O O O O Hf O O O O O Hf O O O O Hf O Hf Hf Hf Hf O O O O O Hf O Rb O O O O Ti Rb Rb Rb O O Rb Rb Ti", "tags": "111110010000110110011101010101100001001110000101001011000001110010111011222111211211211111222111121211121212111112122212112122121112111112111221111111111111111", "positions_angstrom": [[6.512, 6.819, 10.019], [7.849, 6.662, 16.441], [1.919, 4.253, 10.809], [3.148, 0.909, 12.284], [7.155, 0.345, 9.97], [4.228, 0.771, 6.273], [3.615, 0.023, 8.628], [10.149, 5.994, 10.373], [8.544, 1.323, 6.389], [1.654, 8.799, 6.894], [7.317, 7.693, 6.371], [6.32, 3.353, 6.426], [10.248, 7.498, 13.089], [7.184, 3.144, 10.367], [10.498, 6.438, 8.815], [9.686, 7.01, 11.579], [1.149, 6.961, 13.75], [3.289, 8.769, 6.724], [4.272, 9.977, 7.243], [6.843, 8.302, 10.661], [0.269, 1.013, 12.35], [3.214, 6.354, 16.133], [1.027, 1.058, 6.105], [5.856, 2.946, 9.487], [3.034, 5.487, 8.29], [5.296, 2.263, 13.045], [7.544, 6.204, 7.013], [1.012, 5.52, 11.118], [8.376, 9.32, 8.254], [4.752, 1.353, 11.905], [7.869, 4.352, 11.234], [3.107, 3.1, 7.4], [0.102, 6.146, 7.235], [7.594, 2.522, 5.841], [7.888, 10.376, 5.974], [8.237, 3.999, 12.71], [9.104, 5.886, 6.706], [1.35, 9.315, 8.435], [1.714, 1.439, 11.734], [9.706, 10.405, 10.26], [3.388, 4.932, 10.888], [2.081, 4.222, 7.935], [1.308, 1.248, 7.71], [0.946, 4.78, 6.927], [2.177, 1.953, 5.326], [1.754, 3.067, 11.895], [8.712, 1.345, 8.034], [6.882, 9.84, 11.215], [7.343, 9.203, 6.974], [6.665, 4.953, 6.433], [6.876, 5.718, 11.149], [1.139, 9.95, 5.846], [5.476, 10.315, 11.865], [4.104, 5.468, 9.518], [8.544, 0.18, 9.158], [5.803, 9.532, 7.365], [6.145, 2.661, 7.904], [0.892, 7.412, 6.585], [7.179, 6.339, 8.592], [9.126, 4.776, 10.254], [1.519, 3.67, 9.358], [9.766, 10.278, 11.899], [2.012, 0.276, 8.822], [4.918, 3.121, 5.589], [4.838, 1.99, 10.363], [10.025, 1.533, 5.745], [1.701, 0.862, 10.244], [9.209, 7.43, 15.967], [5.234, 4.412, 9.246], [3.613, 2.255, 6.099], [4.86, 6.882, 9.808], [9.117, 7.271, 14.239], [2.046, 9.632, 22.825], [9.052, 7.961, 23.955], [0.313, 5.524, 22.346], [1.972, 6.974, 18.336], [9.056, 2.652, 21.759], [8.991, 2.686, 17.943], [9.062, 4.535, 22.852], [3.736, 5.57, 18.211], [5.516, 7.832, 20.154], [7.303, 6.716, 24.083], [1.989, 1.811, 19.663], [7.328, 1.05, 21.545], [5.551, 1.569, 23.529], [0.32, 8.832, 20.62], [9.0, 9.813, 19.242], [1.853, 1.469, 16.026], [2.094, 4.453, 18.721], [5.598, 1.883, 19.842], [3.794, 0.233, 23.362], [7.295, 0.233, 23.373], [5.55, 7.969, 23.948], [5.517, 9.809, 19.084], [3.806, 3.604, 21.341], [9.864, 0.987, 15.086], [3.785, 8.842, 20.587], [3.805, 9.155, 24.665], [2.051, 9.784, 19.061], [9.053, 1.565, 23.545], [0.296, 0.218, 19.652], [2.148, 2.546, 17.705], [3.765, 0.28, 19.636], [3.813, 5.528, 22.345], [0.056, 6.438, 16.37], [2.052, 1.569, 23.527], [7.301, 3.794, 17.117], [2.042, 7.062, 22.148], [7.353, 5.672, 18.28], [3.756, 1.062, 21.525], [9.057, 1.883, 19.787], [7.217, 8.862, 20.623], [2.052, 2.644, 21.717], [5.563, 4.542, 22.842], [0.409, 6.18, 20.384], [0.292, 0.231, 23.372], [5.543, 7.061, 22.142], [3.803, 6.714, 24.086], [9.622, 8.95, 16.235], [0.298, 9.151, 24.673], [3.965, 1.334, 17.887], [7.255, 0.283, 19.629], [7.292, 9.154, 24.673], [0.006, 1.026, 17.775], [2.062, 4.539, 22.843], [0.303, 6.71, 24.092], [7.313, 3.613, 21.362], [7.318, 5.525, 22.344], [0.308, 3.595, 21.342], [1.816, 8.979, 15.73], [5.546, 4.546, 18.85], [5.552, 9.634, 22.813], [5.582, 2.75, 18.002], [0.237, 3.607, 17.272], [0.291, 5.488, 18.419], [9.002, 7.936, 20.254], [5.563, 2.673, 21.773], [2.049, 7.964, 23.953], [3.764, 6.256, 20.294], [7.254, 6.283, 20.335], [0.314, 1.048, 21.538], [9.056, 7.058, 22.147], [9.046, 9.628, 22.827], [2.05, 7.831, 20.165], [8.152, 10.123, 12.264], [7.303, 1.223, 14.578], [3.884, 3.711, 17.098], [9.135, 6.946, 18.571], [5.505, 6.992, 18.292], [7.252, 1.369, 17.822], [1.694, 7.237, 15.681], [6.651, 5.445, 14.324], [2.976, 8.362, 11.769], [10.332, 3.644, 14.363], [0.041, 9.063, 12.628], [8.991, 4.473, 18.905], [4.494, 9.128, 16.586], [3.358, 3.498, 14.423], [0.419, 0.149, 16.099]]}, "structure_after_r2SCAN": {"cell_angstrom": [10.5, 10.5, 30.0], "elements": "Si O Si O O O O Si Si Si O Si Si O O O O O Si O O O Si Si O O Si O O Si Si O Si O O O O O Si O O Si O O O O O Si Si O O O O Si Si O O O O O O Si Si O O O O Si O Si O O O Hf Hf O Hf Hf O Hf Hf O O O O O O O O O Hf Hf Hf O O O O O O O Hf Hf Hf Hf O O O O Hf O O O Hf O O Hf O O O O O Hf O O O O O Hf O O O O Hf O Hf Hf Hf Hf O O O O O Hf O Rb O O O O Ti Rb Rb Rb O O Rb Rb Ti", "tags": "111110010000110110011101010101100001001110000101001011000001110010111011222111211211211111222111121211121212111112122212112122121112111112111221111111111111111", "positions_angstrom": [[6.468, 6.804, 9.994], [6.834, 6.739, 15.806], [1.789, 4.282, 10.791], [3.096, 0.846, 12.332], [7.016, 0.292, 9.788], [4.228, 0.771, 6.273], [3.615, 0.023, 8.628], [9.959, 5.901, 10.258], [8.544, 1.323, 6.389], [1.654, 8.799, 6.894], [7.317, 7.693, 6.371], [6.32, 3.353, 6.426], [9.697, 7.495, 12.825], [7.1, 3.024, 10.314], [10.498, 6.438, 8.815], [9.333, 6.956, 11.3], [0.452, 6.848, 13.618], [3.289, 8.769, 6.724], [4.272, 9.977, 7.243], [6.739, 8.274, 10.604], [0.338, 1.05, 12.325], [2.377, 6.498, 15.722], [1.027, 1.058, 6.105], [5.748, 2.862, 9.485], [3.034, 5.487, 8.29], [5.221, 2.229, 13.085], [7.544, 6.204, 7.013], [0.68, 5.341, 11.167], [8.376, 9.32, 8.254], [4.682, 1.303, 11.937], [7.84, 4.291, 10.999], [3.107, 3.1, 7.4], [0.102, 6.146, 7.235], [7.594, 2.522, 5.841], [7.888, 10.376, 5.974], [8.38, 3.987, 12.412], [9.104, 5.886, 6.706], [1.35, 9.315, 8.435], [1.734, 1.44, 11.709], [9.551, 10.628, 10.431], [3.166, 5.14, 10.905], [2.081, 4.222, 7.935], [1.308, 1.248, 7.71], [0.946, 4.78, 6.927], [2.177, 1.953, 5.326], [1.846, 3.07, 11.847], [8.712, 1.345, 8.034], [6.729, 9.834, 11.071], [7.343, 9.203, 6.974], [6.665, 4.953, 6.433], [6.798, 5.619, 11.045], [1.139, 9.95, 5.846], [5.324, 10.261, 11.781], [4.038, 5.479, 9.554], [8.544, 0.18, 9.158], [5.803, 9.532, 7.365], [6.145, 2.661, 7.904], [0.892, 7.412, 6.585], [7.179, 6.339, 8.592], [8.972, 4.7, 9.886], [1.49, 3.673, 9.334], [9.522, 10.471, 12.165], [2.012, 0.276, 8.822], [4.918, 3.121, 5.589], [4.72, 1.949, 10.384], [10.025, 1.533, 5.745], [1.728, 0.891, 10.219], [8.307, 7.356, 15.46], [5.054, 4.304, 9.356], [3.613, 2.255, 6.099], [4.829, 6.858, 9.754], [8.363, 7.359, 13.758], [0.921, 9.691, 22.147], [7.927, 8.019, 23.277], [-0.812, 5.583, 21.669], [0.792, 7.123, 17.599], [7.937, 2.709, 21.105], [7.9, 2.691, 17.287], [7.936, 4.593, 22.174], [2.797, 5.617, 17.626], [4.368, 7.916, 19.509], [6.177, 6.774, 23.405], [0.86, 1.871, 18.946], [6.217, 1.117, 20.901], [4.425, 1.627, 22.851], [-0.833, 8.923, 19.921], [7.805, 9.835, 18.586], [0.785, 1.418, 15.584], [1.082, 4.588, 18.055], [4.523, 1.931, 19.2], [2.668, 0.292, 22.684], [6.169, 0.291, 22.696], [4.424, 8.028, 23.27], [4.36, 9.852, 18.427], [2.676, 3.671, 20.65], [9.317, 0.36, 13.95], [2.6, 8.92, 19.905], [2.679, 9.214, 23.987], [0.87, 9.861, 18.327], [7.927, 1.623, 22.867], [-0.911, 0.287, 18.908], [1.213, 2.676, 17.095], [2.585, 0.32, 18.956], [2.687, 5.586, 21.667], [-0.959, 6.281, 15.866], [0.926, 1.627, 22.849], [6.248, 3.856, 16.483], [0.916, 7.12, 21.47], [6.297, 5.737, 17.651], [2.612, 1.124, 20.838], [7.974, 1.888, 19.13], [6.052, 8.946, 20.024], [0.924, 2.694, 21.056], [4.438, 4.6, 22.164], [-0.635, 6.249, 19.719], [-0.834, 0.289, 22.694], [4.418, 7.119, 21.465], [2.677, 6.772, 23.408], [8.822, 8.83, 15.829], [-0.827, 9.209, 23.996], [2.935, 1.404, 17.242], [6.085, 0.328, 19.01], [6.166, 9.212, 23.996], [-1.412, 0.907, 16.942], [0.936, 4.597, 22.166], [-0.822, 6.768, 23.414], [6.194, 3.673, 20.691], [6.192, 5.584, 21.667], [-0.818, 3.657, 20.647], [0.959, 9.068, 15.33], [4.511, 4.59, 18.228], [4.426, 9.692, 22.135], [4.549, 2.787, 17.349], [-0.794, 3.541, 16.756], [-0.814, 5.446, 17.825], [7.834, 8.014, 19.607], [4.434, 2.739, 21.116], [0.923, 8.023, 23.276], [2.666, 6.356, 19.607], [6.152, 6.375, 19.678], [-0.8, 1.085, 20.847], [7.93, 7.116, 21.469], [7.921, 9.687, 22.15], [0.872, 7.917, 19.49], [7.867, 10.115, 12.176], [6.835, -0.056, 14.703], [2.886, 3.796, 16.431], [8.048, 6.974, 17.965], [4.47, 7.065, 17.661], [6.132, 1.388, 17.169], [0.785, 7.31, 15.526], [6.438, 4.817, 13.865], [2.436, 8.362, 12.007], [10.18, 3.387, 13.968], [-0.243, 8.984, 12.402], [7.899, 4.509, 18.29], [3.682, 9.254, 15.851], [3.238, 4.249, 13.882], [-0.423, -0.026, 15.478]]}, "run_times": ["melt and quench of 2 cells with the learned potential PET-MAD, 64 runs (159 atoms): 2,963 to 5,869 s each on 4 vCPUs (AMD EPYC, Intel Xeon).", "r²SCAN relaxation, 126 runs (159 atoms): 98 to 1,283 s each on 16 vCPUs (AMD EPYC, Intel Xeon).", "HSE06 single point, 4 runs (159 atoms): 597 to 708 s each on 16 vCPUs (AMD EPYC)."]}